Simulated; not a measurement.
{"formula": "Y3Cr2N6", "space_group": "C2/m", "property": "relaxed structure and formation energy", "method": {"name": "r²SCAN", "program": "dft", "known_error": "On magnetic metals in our tests, it missed measured formation enthalpies by 0.08 eV per atom and volumes by 2% on average. Its competing phases and elements may have used any of our builds. Put on one zero, their energies agreed within 0.13 meV per atom in nine of ten, but about one magnetic run in fifty ended in another state."}, "notes": ["A learned potential took the relaxation's first steps, and DFT finished it. No distortion of lower symmetry was looked for, except any that an order of spins or orbitals brings, so the crystal may be unstable against one.", "The hull is built from a list of measured and predicted phases of these elements, in the same method. Most of those were relaxed by a learned potential and then loosely by DFT, which in a few left the potential's cell as it was.", "In our tests the cohesive energies of 22 transition metals missed by 0.4 eV per atom on average, and a compound carries its elements' errors in proportion.", "The states at the Fermi level are averaged over about 0.1 eV.", "A label such as Y1 counts that element's sites, in the structure's order.", "The crystal's structure is within 0.1 Å of space group Immm.", "r²SCAN can give a metal moments that are too large, or that the real one lacks, and can choose the wrong order."], "caution": "Some of these results are doubtful; see the notes after them.", "structure": {"cell": {"a": 19.123, "b": 3.612, "c": 3.894, "beta": 101.66}, "sites": [["Y", "2a", 0, 0, 0], ["Y", "4i", 0.1783, 0, 0.1812], ["Cr", "4i", 0.3971, 0, 0.3949], ["N", "4i", 0.08, 0, 0.5775], ["N", "4i", 0.3019, 0, 0.3072], ["N", "4i", 0.4108, 0, 0.9138]], "relaxed_in": "r²SCAN", "before_relaxation": {"source": "a calculated one from the Alexandria database", "space_group": "I4/mmm", "cell": {"a": 3.756, "c": 18.783}, "sites": [["Y", "2a", 0, 0, 0], ["Y", "4e", 0, 0, 0.178], ["Cr", "4e", 0, 0, 0.3971], ["N", "4e", 0, 0, 0.3016], ["N", "8g", 0, 0.5, 0.085]]}}, "values": {"formation_energy_eV_per_atom": -1.244, "energy_above_hull_meV_per_atom": 140, "cohesive_energy_eV_per_atom": 5.61, "band_gap_eV": 0.0, "states_at_fermi_level_per_eV_per_atom": 0.45, "unenhanced_sommerfeld_coefficient_mJ_per_K2_per_mol_of_atoms": 1.06, "density_g_per_cm3": 5.73, "volume_Å3_per_atom": 11.97, "magnetic_order": "antiferromagnetic", "kind_of_order_is_decided_in_this_method": true, "net_moment_μB_per_formula_unit": 0.0, "dimensions_of_bonding": 3, "is_polar": false, "nearest_neighbours_Å": {"Cr–N": 1.78, "Y–N": 2.32}, "neighbours": {"Y1": "8 N (2 at 2.45 and 6 at 2.46 Å), 8 Cr (4 at 3.27 and 4 at 3.29 Å) and 4 Y (2 at 3.34 and 2 at 3.61 Å) [YN₈ cube]", "Y2": "9 N at 2.32 to 2.70 Å, 4 Cr at 3.01 Å and 3 Y (1 at 3.34 and 2 at 3.61 Å)", "Cr": "5 N at 1.78 to 1.98 Å and 8 Y (4 at 3.01, 2 at 3.27 and 2 at 3.29 Å)", "N1": "2 Cr at 1.86 Å (153° apart) and 4 Y at 2.45 to 2.70 Å", "N2": "1 Cr at 1.78 Å and 5 Y (1 at 2.32, 2 at 2.66 and 2 at 2.70 Å)", "N3": "2 Cr at 1.94 and 1.98 Å (165° apart) and 4 Y at 2.46 Å"}, "shortest_distances_of_other_pairs_Å": {"Cr–Cr": 3.61}, "lowest_mixture_of_other_formulas": [{"formula": "YN", "space_group": "Fm-3m", "share_of_atoms": 0.545, "formation_energy_eV_per_atom": -1.959, "structure_is_from": "the Materials Project"}, {"formula": "CrN", "space_group": "Fm-3m", "share_of_atoms": 0.364, "formation_energy_eV_per_atom": -0.862, "structure_is_from": "the Materials Project"}, {"formula": "N2", "space_group": "Pa-3", "share_of_atoms": 0.091, "formation_energy_eV_per_atom": -0.016, "structure_is_from": "the Materials Project"}], "energy_above_that_mixture_meV_per_atom": 140}, "notes_on_the_results": {"notes": ["The crystal's relaxation began in space group I4/mmm with 11 atoms in the primitive cell, and didn't keep that symmetry.", "Through its 8 N, Y1 shares faces with 2 Y, edges with 4 Y and 8 Cr, and corners with 8 Y. Through its 9 N, Y2 shares faces with 5 Y and 4 Cr, edges with 4 Y, and corners with 8 Y and 1 Cr. Through its 5 N, Cr shares faces with 4 Y, edges with 4 Y, and corners with 1 Y and 4 Cr (Cr–N–Cr 153 to 165°).", "The formation energy is relative to hcp Y (ferromagnetic in r²SCAN, unlike the real metal; the moments lower that metal by about 40 meV per Y atom), antiferromagnetic bcc Cr and N₂ molecules.", "Another structure of this formula, one built by analogy with a form of La₃Cr₂N₆, in space group I4/mmm, lies 1 meV per atom above the crystal, which counts as a tie, and has nearly the same volume.", "Against the structure on which the magnetic orders were first compared, the lowest one's relaxation strains the crystal by up to 3.8% and shifts atoms by up to 0.09 Å."]}, "run_times": {"relaxation_and_ground_state": ["The learned potential PET-OMat, first guess at the structure, which DFT may not use (11 atoms): 8 s on 4 vCPUs (AMD EPYC).", "r²SCAN single point, 14 runs (11 atoms): from 8 s (72 k-points, spin-polarised) to 19 s (392 k-points, spin-polarised, light settings) on 4 vCPUs (AMD EPYC), summing to 3.1 min.", "r²SCAN single point, 16 runs (spin-polarised): from 9 s (22 atoms, 128 k-points, light settings) to 50 s (44 atoms, 128 k-points, light settings) on 16 vCPUs (AMD EPYC), summing to 4.5 min.", "r²SCAN relaxation, 5 runs (spin-polarised): from 19 s (11 atoms, 288 k-points, 7 steps) to 63 s (22 atoms, 150 k-points, 10 steps) on 16 vCPUs (AMD EPYC), summing to 2.7 min.", "r²SCAN single point with band energies (22 atoms, 400 k-points, bands at 254 k-points, spin-polarised): 53 s on 16 vCPUs (AMD EPYC).", "Together these used 2.4 vCPU-hours."]}}